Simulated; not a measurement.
{"defect": "a dangling bond on O, backed by one Hf", "passivant": "H", "place": "2.0 Å into the amorphous HfO₂ from interface 1, monolayer WS₂ under amorphous HfO₂", "stack": "amorphous HfO₂ on monolayer WS₂", "series": ["one dangling bond's passivants (at H194, a dangling bond on O, backed by one Hf) in a stack of amorphous HfO₂ on monolayer WS₂, by the passivant", "H on the dangling bonds in a stack of amorphous HfO₂ on monolayer WS₂", "H, at the dangling bond that H194 leaves in a stack of amorphous HfO₂ on monolayer MoS₂, and in stacks of the same bonding, by the sheet's metal"], "model": "The clean cell has 198 atoms and is 12.7 × 11.0 Å in the plane. It repeats 6 Å of monolayer WS₂ and 13 Å of amorphous HfO₂, with no vacuum. The periodic stack alternates unstrained monolayer WS₂ with amorphous HfO₂, whose outermost O atoms are 11 Å apart, across van der Waals gaps. One S atom has a weak bond of 2.9 Å to an exposed Hf. The oxide's faces have 2.9 hydroxyl groups per nm². The oxide was melted and quenched alone, between flat walls, on the learned potential NEP89, and then annealed on the learned potential PET-MAD, while a restraint kept the film from polarising along the normal. This one was chosen from 8 that r²SCAN+rVV10 relaxed, by their energies, gaps, built-in fields and odd coordinations. It was made with Mo, of which W then replaced all. r²SCAN+rVV10 aged it by keeping whichever of 294 local disturbances lowered it without ordering the glass further, and relaxed its atoms and its period. It is one model of many possible local structures.", "method": "Plane-wave PAW DFT in our DFT code, with waves that fade out about a cutoff of 510 eV and end at 561, the one k-point (¼, ¼, ¼) and 0.01 eV of Gaussian smearing. The meta-GGA r²SCAN and the screened hybrid HSE06 each relaxed all the atoms, at a fixed lattice. In this stack r²SCAN has rVV10 and HSE06 has D3(BJ), and the others have no dispersion. In the model that corrects for periodic images, the sheet has its bulk crystal's permittivities over one layer's spacing, and a further 0.6 Å of vacuum, with smoothed edges, parts it from the insulator on each side. That width was fitted to the far atoms' potentials in 58 charged states of such stacks with glasses, and in five with h-BN. The learned potential PET-MAD, which knows no charge, relaxed 20 starts of the bare defect and 13 with the passivant, and proposed their forms. Rough neutral single points, and then the relaxed states' orbitals, suggested which charges could be stable with the Fermi level between about -1.3 and 3.7 eV on HSE06's scale below. No charge past ±4 was tried, nor past ±2 in a cell that differs from the clean one only by an O atom or an added H. r²SCAN relaxed the likeliest forms, and any that were built by rule, with the charge +2, +1, 0 or −1 when bare and 0 with the passivant. In each charge that the passivated one held, it also relaxed any new form among the lowest two that another learned potential found from those forms and 32 or more distortions. HSE06 relaxed the lowest of them, and further starts. Each charge's lowest state was then solved again with a free spin and a search for lower electronic states. A charge counts only if it stays at the defect, and its periodic images are removed by this study's own solution of Komsa and Pasquarello's model for layered dielectrics. The single points are only of the charges that HSE06 holds. So small a cell can't show a shallow level. A layer's band edges are calculated apart, in the same functional on a k-mesh, and lined up by the potential at its inner atoms. They are the bulk material's, and lack a thin layer's confinement, though a monolayer's are those of the lone sheet. A crystal's have r²SCAN's shift from spin–orbit coupling, which nothing else has, and a glass's lie in the tails of its bands. No energy has vibrations or temperature.", "known_errors": "Against 10 measured activation energies of H₂'s reaction with dangling bonds and of the H's loss, with zero-point terms, HSE06 was 0.35 eV off on average (16% of their size). That missed our marks, but beat predicting no change between like cases. The others' mean misses were: HISS 0.36 eV (17%), r²SCAN 0.39 eV (18%). At the Si and Ge of a channel, its barriers counted from H₂ in the gas were on average 0.33 eV too low (21%), and its energies to free an H atom 0.48 eV too high (18%). Some of the measured barriers count from H₂ dissolved in the oxide, which could move that first error by 0.1 eV (6%) either way. Those are all in Si, SiGe, SiC or SiO₂, and no other material's, passivant's or step's energy was checked. r²SCAN's anharmonic X–H stretches were on average 2.6% from 12 measured ones, some of them on free surfaces. That failed our check, as it did no better between like cases than predicting no change. Against 10 measured levels of dangling bonds at Si and SiC under SiO₂, HSE06 was 0.58 eV off on average (28% of the gap). That failed our check, as it did no better between like cases than predicting no change. On Si its +1/0 levels were on average 0.31 eV too low (28%), and its 0/−1 levels 0.13 eV too high (12%). On SiC those of a C adatom over a second-layer C, which may not be the measured centre, were 2.01 eV too high (62%). Against 46 measured levels of main-group defects in bulk crystals, placed in the middle of such stacks' channels, HSE06 gave a value for 43, and was 0.13 eV off on average (7% of the gap). That missed our marks, but beat predicting no change between like cases. Against 24 measured levels of transition metals placed likewise, HSE06 was 0.18 eV off on average (13% of the gap). That passed our check. Against 9 measured levels in insulators, which are less surely assigned, HSE06 gave a value for 7, and was 0.54 eV off on average (8% of the insulator's calculated gap), mostly too low. That missed our marks, but beat predicting no change between like cases. Against 36 measured valence offsets at insulators, HSE06 was 0.73 eV off on average (36% of their size), mostly too low. That missed our marks, but beat predicting no change between like cases. HSE06's isotropic hyperfine couplings were a median of 22% from 9 measured ones. That missed our marks, but beat predicting no change between like cases. A 4×4 k-mesh moved r²SCAN's formation energies of seven defects by up to 0.03 eV (about 1%) in a stack on Si that is 12 Å wide, and a Si vacancy's by 0.18 eV (about 5%) in one of 11 Å. The search for forms had one round unless the method says two, and it can miss a lower one, above all in a glass. After one round, a harder search put some charge over 0.1 eV lower in r²SCAN in 18 of 70 random defects, by 0.55 eV on average (19% of those formation energies) and up to 1.3. After two, a third round did so in 8 of 50 others, by 0.47 eV on average (23% of those formation energies) and up to 1.0. A state with fewer than two unpaired electrons had our DFT code's light search for lower electronic states, and its standard one lowered none of 180 such states. In 139 defects, VASP's r²SCAN levels on the same structures differed by 0.02 eV on average (0.8% of the first layer's HSE06 gap). In 73 cases drawn at random, a wider search from another seed found a passivated form over 0.1 eV lower in r²SCAN for 21, by up to 3.44 eV (74% of its binding energy). In 69 cases, VASP's r²SCAN binding energy on the same structures differed by 0.03 eV on average (0.5%).", "notes": ["The passivated site is the clean stack's own, which was built round this H.", "In each charge the search preferred forms in which the passivant stays as a cap on that atom. One with other bonds can be lower.", "The lone interstitial: In HSE06's charge +1 it brings the new bonds Hf80–O147 and O187–H199.", "Bare: The defect may have further levels in its own layer's wider gap, since a charge whose orbital lies in the bands of monolayer WS₂ can't be kept on it here.", "With the passivant: No other charge was run, as no form had an orbital at the defect that could take one in that range. This cell can't show a shallow level.", "With the passivant: The defect may have further levels in its own layer's wider gap, since a charge whose orbital lies in the bands of monolayer WS₂ can't be kept on it here."], "conventions": "Edges, levels and orbitals count from each functional's own valence edge of monolayer WS₂, where that layer comes nearest to the bare defect, though a lone interstitial inside that layer counts from the edge at its own place. A built-in field makes that edge vary with depth, which moves any energy that changes the charge. A binding energy is what it takes to remove the passivant, and a reaction energy is negative where passivation gives energy off. An energy at an edge or at mid-gap has the Fermi level there in monolayer WS₂, and each defect in its lowest held charge. Atoms keep their numbers in the clean stack, added ones follow those, and z runs across the layers. Each near atom is at its periodic image nearest the defect, so a bond may cross the cell's edge. An IAO charge is an atom's charge in our DFT code's intrinsic atomic orbitals.", "band_edges_eV": {"HSE06": {"monolayer WS₂": {"valence": 0.0, "conduction": 2.07}, "amorphous HfO₂": {"valence": -1.27, "conduction": 4.28}}, "HISS": {"monolayer WS₂": {"valence": 0.0, "conduction": 2.15}, "amorphous HfO₂": {"valence": -1.72, "conduction": 4.63}}, "TASK": {"monolayer WS₂": {"valence": 0.0, "conduction": 1.78}, "amorphous HfO₂": {"valence": -0.73, "conduction": 4.59}}, "r²SCAN": {"monolayer WS₂": {"valence": 0.0, "conduction": 1.71}, "amorphous HfO₂": {"valence": -0.8, "conduction": 3.62}}}, "binding_energy_eV": {"against a free H atom": {"with both in charge 0": {"HSE06": 5.32, "HISS": 5.32, "r²SCAN": 5.05}, "at the valence edge": {"HSE06": 4.85, "HISS": 4.78, "r²SCAN": 5.05}, "at mid-gap": {"HSE06": 4.69, "HISS": 4.79, "r²SCAN": 4.41}, "at the conduction edge": {"HSE06": 3.66, "HISS": 3.72, "r²SCAN": 3.55}}, "against interstitial H, as found at one place 5.6 Å into the amorphous HfO₂": {"at the valence edge, where HSE06 gives that the charge +1": {"HSE06": 0.38, "r²SCAN": 0.9}, "at mid-gap, where HSE06 gives that the charge +1": {"HSE06": 1.26, "r²SCAN": 1.11}, "at the conduction edge, where HSE06 gives that the charge +1": {"HSE06": 1.26, "r²SCAN": 1.11}}}, "reaction_energy_at_mid-gap_eV": {"exchanging atoms with H₂ molecules": {"HSE06": -2.43, "HISS": -2.53, "r²SCAN": -2.07}}, "effect on the gap of monolayer WS₂": {"bare, it has a deep level in the gap; with the passivant, it is neutral across the gap": ["HSE06", "HISS", "r²SCAN"]}, "lowest_held_charges_as_the_Fermi_level_rises_through_that_gap": {"bare": {"HSE06": ["+1", "−1"], "HISS": ["+1", "−1"], "TASK": ["0", "−1"], "r²SCAN": ["0", "−1"]}, "passivated": {"HSE06": ["0"], "HISS": ["0"], "r²SCAN": ["0"]}}, "charge_transition_levels_eV": {"bare": {"+1/0, which are never the lowest together in HSE06": {"HSE06": 0.47, "HISS": 0.55, "TASK": -0.1, "r²SCAN": -0.11}, "+1/−1": {"HSE06": 0.44, "HISS": 0.55, "TASK": 0.02, "r²SCAN": 0.05}, "0/−1, which are never the lowest together in HSE06": {"HSE06": 0.41, "HISS": 0.55, "TASK": 0.14, "r²SCAN": 0.21}}, "passivated": "No deep level was found."}, "agreement_of_the_functionals": {"spread_of_the_binding_energy_at_mid-gap": "0.38 eV, or 8% of HSE06's binding energy", "all_give_the_reaction_with_the_elements_one_sign": true, "all_give_one_effect_on_the_gap": true}, "bare_at_mid-gap_in_HSE06": [{"charge": "−1", "net_spin_moment_mu_B": 0, "atoms": [{"atom": "O121", "bonds_angstrom": {"Hf79": 1.886, "Hf77": 2.067}, "bond_angles_degrees": [144.2], "iao_charge": -0.73, "iao_charge_in_the_clean_stack": -0.77}], "new_bonds_angstrom": {"Hf52–O143": 2.26, "Hf58–O159": 2.49, "Hf63–O168": 2.79, "Hf77–O121": 2.07}, "largest_move_of_a_host_atom_angstrom": {"within 5 Å": 1.13, "beyond": 0.29}, "localised_orbitals": [{"eV": -0.51, "spin": "both", "filling": 1.0, "share_on_the_near_atoms": 0.65, "largest_shares": {"O121": 0.33, "O138": 0.1, "O183": 0.08}}], "included_correction_for_periodic_images_eV": 0.04}], "passivated_in_HSE06": [{"charge": "0", "net_spin_moment_mu_B": 0, "atoms": [{"atom": "O121", "bonds_angstrom": {"H194": 0.969, "Hf79": 1.925}, "bond_angles_degrees": [124.0], "iao_charge": -0.77, "iao_charge_in_the_clean_stack": -0.77}, {"atom": "H194", "bonds_angstrom": {"O121": 0.969}, "iao_charge": 0.37, "iao_charge_in_the_clean_stack": 0.37}], "distances_across_the_defect_angstrom": {"O121–H194": 0.97}, "largest_move_of_a_host_atom_angstrom": {"within 5 Å": 0.01, "beyond": 0.01}, "included_correction_for_periodic_images_eV": 0.0, "near_atoms_angstrom": {"O121": [0.21, 0.43, 0.05], "H194": [-0.21, -0.43, -0.05], "Hf79": [0.69, 1.19, 1.76], "O183": [-1.19, -1.98, 0.3], "O120": [0.97, -1.48, 2.07], "O138": [-2.88, 0.76, 0.14], "Hf77": [-2.92, -1.13, 0.79], "O141": [-1.22, 2.22, 2.07], "S36": [1.14, 1.01, -2.9], "O167": [2.59, 0.57, 1.94], "S21": [-0.44, -1.73, -2.89], "O170": [1.05, 3.12, 0.99], "Hf53": [0.07, -3.27, 1.16], "H191": [2.5, -2.46, -0.36], "O100": [-0.02, 0.35, 3.58], "S24": [-2.02, 1.01, -2.88], "O168": [-2.8, -0.33, 2.68], "O155": [2.43, -3.05, 0.4], "Hf59": [3.1, -1.46, 2.11]}}], "hydrogen's_vibrations_in_r²SCAN": {"charge": "0", "stretches_with_only_that_bond's_atoms_moving_per_cm": [{"bond": "O121–H194", "length_angstrom": 0.974, "with_H": {"harmonic": 3536, "anharmonic_fundamental": 3273}, "with_D": {"harmonic": 2574, "anharmonic_fundamental": 2436}}], "harmonic_modes_of_its_H_with_all_other_atoms_held_per_cm": [657, 714, 3434], "their_zero_point_energy_eV": {"H": 0.298, "D": 0.211}}, "higher_forms_with_the_passivant": {"charge 0": {"r²SCAN": [{"eV_higher": 0.06, "net_spin_moment_mu_B": 0}]}}, "run_times": ["r²SCAN relaxation in our DFT code, 50 runs (197 to 199 atoms): 143 to 2,231 s each on 16 vCPUs (AMD EPYC, AMD EPYC 9755, AMD EPYC 9R45, Intel Xeon).", "search of the defect's forms with the learned potential PET-MAD, 4 runs (197 to 199 atoms): 126 to 330 s each on 16 vCPUs (Intel Xeon).", "r²SCAN single point with a search for lower states in our DFT code, 9 runs (197 to 199 atoms): 217 to 680 s each on 16 vCPUs (AMD EPYC, Intel Xeon, Intel Xeon 6975P-C).", "r²SCAN rough single points on the proposed forms in our DFT code, 10 runs (197 to 199 atoms): 109 to 229 s each on 16 vCPUs (AMD EPYC, Intel Xeon).", "HSE06 relaxation in our DFT code, 5 runs (197 to 199 atoms): 646 to 1,190 s each on 16 vCPUs (AMD EPYC, Intel Xeon).", "HSE06 single point with a search for lower states in our DFT code, 4 runs (197 to 198 atoms): 56 to 65 s each on one H200.", "HSE06 relaxation in our DFT code, 2 runs (197 atoms): 54 to 61 s each on one H200.", "HISS single point with a search for lower states in our DFT code, 3 runs (197 atoms): 69 to 70 s each on one H200.", "HISS single point with a search for lower states in our DFT code, 2 runs (198 atoms): 75 to 91 s each on one H100.", "TASK single point with a search for lower states in our DFT code, 4 runs (197 to 198 atoms): 264 to 744 s each on 16 vCPUs (AMD EPYC, Intel Xeon).", "relaxations with a learned potential, and not DFT, 7 runs (198 to 199 atoms): 5 to 16 s each on one shared H100.", "r²SCAN relaxation in our DFT code, 2 runs (198 atoms): 12 to 15 s each on one H100.", "r²SCAN single point with a search for lower states in our DFT code (198 atoms): 17 s on one H100.", "HSE06 relaxation in our DFT code (198 atoms): 33 s on one H100.", "HSE06 single point with a search for lower states in our DFT code (198 atoms): 55 s on one H100.", "r²SCAN displacements of hydrogen in our DFT code (198 atoms): 1,030 s on 16 vCPUs (AMD EPYC 9755).", "HSE06 relaxation in our DFT code (199 atoms): 1,701 s on 32 vCPUs (Intel Xeon).", "HSE06 single point with a search for lower states in our DFT code, 3 runs (199 atoms): 1,543 to 4,589 s each on 32 vCPUs (Intel Xeon)."]}